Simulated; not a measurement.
{"material": "amorphous Al₃₃Ge₂₈Si₂₆La₁₃ oxide", "family": "silicate glasses and oxynitrides", "design": {"base": "Al", "second": "La", "second_percent": 13, "third": "Si", "third_percent": 26, "fourth": "Ge", "fourth_percent": 28, "nitrogen": 0}, "nominal_atomic_percent": {"Al": 11.91, "Ge": 10.11, "La": 4.69, "O": 63.9, "Si": 9.39}, "method": "One cell of this glass, which learned potentials quenched from the melt and DFT then relaxed. One cell's values scatter about the glass's. Springs kept the hot anions from pairing. So fast a quench leaves more disorder than a real glass has, and the composition may really crystallise or unmix. VASP then calculated the cells in r²SCAN+rVV10 at one k-point, without spin. A cell counts as relaxed if no force is over 0.15 eV/Å. A learned potential proposes how the ions follow a strain or a field, and directions in which it slides are pinned. That can leave one cell's modulus a fifth too high. The moduli are Voigt's averages, an upper bound. Neighbours are counted within 1.32 times the cation's usual distance to its three nearest anions, and their means are over the cations. The mean bond length averages each kind of bond's median. The formation energy is from the elements' crystals and molecules, whose runs had their own cutoff and k-meshes, with no correction. ε∞ and the Born charges are plain r²SCAN's. The spectrum is VASP's r²SCAN+U, with a U of 3 eV on La's 4f shell, in Dudarev's form. It is of independent electrons on a 2×2×2 mesh, with the empty bands raised by HSE06's shift from r²SCAN+U's levels. Tauc's line is fitted where α is 30,000 to 200,000 per cm, and no gap is given where it ends well below the cells' lowest transitions. The index is at 633 nm, from ε∞ in a finite field, with that spectrum's dispersion.", "check_against_measurements": {"summary": "Against measurements on dense films and bulk glasses of oxides and oxynitrides, this method's mean error, and its root-mean-square error in a change, were: density 1% low and 5% (45 cases); Young's modulus 18% low and 21% (29 cases); index 1% high and 3% (34 cases); dielectric constant κ 3% low and 37% (76 cases); Tauc gap 13% low and 23% (31 cases, and 1 with no value). Over amorphous materials of all sorts, they were 1% high and 2% for 50 bond lengths, and 1% high and 13% for 53 coordination numbers. No formation energy or thermal conductivity was compared. Those cases had no U on La, so the Tauc gap and the index with it haven't been compared with measurements.", "properties": {"density": {"bar": "met", "least_change_taken_as_resolved": "12%"}, "Young's modulus": {"bar": "missed, with an error in a change of 21% (23% among films), against a bar of 11% and 64% for predicting no change", "least_change_taken_as_resolved": "26%"}, "refractive index": {"bar": "missed, with an error in a change of 4.1% among films, against a bar of 3.5% and 19% for predicting no change", "least_change_taken_as_resolved": "7%"}, "dielectric constant κ": {"bar": "missed, with an error in a change of 37% (45% among films), against a bar of 15% and 90% for predicting no change", "least_change_taken_as_resolved": "45%"}, "Tauc gap": {"bar": "missed, with an error in a change of 23%, against a bar of 9% and 39% for predicting no change", "least_change_taken_as_resolved": "26%"}, "mean bond length": {"bar": "missed, with an error in a change of 2.7% among films, against a bar of 2% and 22% for predicting no change", "least_change_taken_as_resolved": "4%"}, "mean coordination number": {"bar": "missed, with an error in a change of 13% (15% among films), against a bar of 10% and 69% for predicting no change", "least_change_taken_as_resolved": "17%"}}}, "atoms_in_the_cell": {"Al": 11, "Ge": 10, "La": 5, "O": 62, "Si": 9}, "density_g_per_cm3": 3.821, "youngs_modulus_gpa": 90.909, "mean_coordination": 4.743, "mean_bond_length_angstrom": 1.927, "formation_energy_ev_per_atom": -2.784, "static_dielectric_constant": 8.453, "refractive_index": 1.701, "tauc_gap_ev": 5.252, "bulk_modulus_gpa": 67.537, "shear_modulus_gpa": 35.632, "electronic_dielectric_constant": 2.843, "hse06_gap_between_levels_at_gamma_ev": 4.938, "failures": [], "structure_from_the_learned_potential": {"cubic_cell_side_angstrom": 11.008, "positions_angstrom": {"Al": [[7.356, 1.726, 6.482], [2.116, 6.336, 5.386], [3.131, 2.739, 4.495], [1.472, 7.625, 8.153], [5.213, 7.519, 5.861], [5.857, 2.993, 8.997], [8.321, 3.669, 9.222], [8.856, 4.362, 2.665], [10.174, 7.33, 6.303], [0.773, 7.751, 2.696], [10.397, 1.433, 5.688]], "Ge": [[4.3, 8.521, 9.434], [4.79, 4.42, 1.508], [9.279, 0.546, 9.706], [3.388, 8.927, 1.38], [6.023, 3.519, 4.162], [1.862, 4.953, 2.627], [7.643, 5.994, 5.067], [6.014, 7.284, 0.909], [10.764, 10.411, 3.199], [10.85, 2.658, 2.864]], "La": [[7.301, 1.414, 1.07], [0.857, 3.769, 10.284], [7.342, 10.182, 4.569], [7.652, 8.706, 8.964], [2.134, 0.842, 8.261]], "O": [[9.427, 10.306, 8.382], [5.941, 5.567, 0.913], [6.426, 0.264, 6.815], [9.058, 10.333, 3.183], [0.927, 7.123, 6.488], [6.658, 7.383, 4.749], [5.712, 7.734, 10.216], [0.604, 9.072, 3.862], [1.813, 3.293, 3.311], [9.471, 2.258, 9.391], [1.416, 6.352, 3.682], [2.026, 7.936, 1.513], [3.171, 7.654, 8.512], [5.365, 9.576, 8.484], [2.352, 1.698, 10.54], [1.5, 3.21, 8.135], [7.535, 5.281, 8.754], [6.999, 3.088, 10.388], [3.973, 3.598, 0.21], [2.289, 2.188, 5.929], [9.437, 0.533, 0.587], [6.047, 0.065, 2.783], [5.146, 4.415, 8.247], [1.91, 4.704, 5.861], [0.647, 6.492, 9.234], [7.272, 2.714, 7.897], [10.803, 3.049, 6.096], [5.36, 9.268, 5.849], [0.219, 0.425, 10.016], [0.373, 2.184, 1.219], [8.954, 2.615, 2.379], [0.826, 9.257, 8.104], [1.126, 5.041, 1.098], [10.231, 7.602, 1.929], [3.672, 6.986, 5.455], [4.656, 1.787, 9.406], [3.684, 10.96, 7.02], [9.308, 6.383, 5.147], [9.815, 9.054, 6.201], [4.882, 8.118, 1.889], [0.255, 0.295, 6.708], [10.97, 1.164, 3.935], [5.932, 6.994, 7.447], [7.455, 4.737, 3.779], [3.93, 1.48, 3.628], [5.845, 3.274, 2.371], [8.781, 5.455, 1.351], [7.641, 10.862, 10.017], [8.77, 0.912, 5.857], [9.307, 7.234, 10.426], [0.623, 10.623, 1.665], [4.631, 1.159, 0.995], [10.5, 4.3, 3.331], [9.464, 7.076, 7.92], [9.813, 4.743, 9.504], [7.636, 7.85, 1.225], [6.777, 2.183, 4.886], [4.461, 3.908, 4.74], [3.614, 5.252, 2.463], [3.549, 9.472, 10.696], [6.819, 4.941, 6.204], [3.422, 10.301, 2.42]], "Si": [[5.119, 10.353, 7.024], [6.3, 5.412, 7.734], [10.612, 9.948, 7.297], [4.495, 0.496, 2.535], [10.042, 6.323, 9.246], [1.327, 3.389, 6.526], [0.059, 0.677, 0.604], [9.058, 6.996, 1.056], [3.881, 1.998, 10.817]]}}, "structure_relaxed_by_dft": {"cubic_cell_side_angstrom": 10.878, "positions_angstrom": {"Al": [[7.611, 1.513, 6.767], [2.107, 6.339, 5.389], [3.151, 2.711, 4.514], [1.265, 7.389, 8.192], [5.195, 7.561, 5.815], [5.637, 3.023, 8.981], [8.16, 3.366, 8.98], [8.848, 4.322, 2.762], [10.003, 7.154, 6.169], [0.612, 7.698, 2.584], [10.449, 1.376, 5.523]], "Ge": [[4.094, 8.292, 9.369], [4.632, 4.267, 1.776], [9.303, 0.506, 9.4], [3.206, 8.868, 1.362], [6.048, 3.18, 4.298], [1.715, 4.966, 2.785], [7.51, 5.876, 5.017], [5.766, 7.089, 0.929], [10.593, 10.483, 2.783], [0.023, 2.693, 2.751]], "La": [[7.451, 1.266, 1.156], [1.158, 4.329, 10.133], [7.478, 10.09, 4.505], [7.491, 8.686, 8.832], [2.298, 0.895, 8.02]], "O": [[9.411, 9.987, 8.222], [5.651, 5.363, 0.886], [6.813, 10.796, 7.151], [8.861, 10.532, 2.673], [0.836, 6.863, 6.514], [6.541, 7.267, 4.657], [5.561, 7.577, 10.099], [0.415, 9.139, 3.577], [1.845, 3.215, 3.287], [8.898, 1.815, 8.274], [1.367, 6.481, 3.733], [1.77, 7.991, 1.341], [2.908, 7.198, 8.782], [4.982, 9.413, 8.331], [2.185, 1.373, 10.609], [1.516, 3.275, 8.025], [7.638, 5.232, 8.703], [6.944, 2.868, 10.229], [3.624, 3.441, 0.558], [2.183, 2.128, 5.853], [9.597, 1.333, 0.129], [6.025, 10.836, 2.817], [5.115, 4.64, 8.497], [1.988, 4.629, 5.647], [0.227, 6.309, 9.131], [6.815, 2.792, 7.696], [10.653, 3.05, 5.951], [5.372, 9.313, 5.721], [0.287, 0.566, 9.497], [0.581, 2.572, 1.058], [9.035, 2.589, 2.507], [0.96, 9.083, 7.937], [1.242, 5.346, 1.181], [9.942, 7.498, 1.839], [3.6, 7.071, 5.63], [4.328, 1.937, 9.408], [4.17, 0.58, 6.841], [9.189, 6.263, 4.929], [9.822, 8.885, 5.986], [4.588, 7.886, 1.887], [0.412, 0.237, 6.56], [0.104, 1.16, 3.767], [5.956, 7.041, 7.412], [7.43, 4.477, 3.892], [3.961, 1.463, 3.647], [5.811, 3.112, 2.474], [8.54, 5.296, 1.403], [7.822, 10.574, 10.105], [8.856, 0.758, 5.7], [8.858, 6.957, 10.253], [0.606, 10.785, 1.304], [4.609, 1.033, 1.03], [10.59, 4.397, 3.201], [9.137, 6.911, 7.688], [9.676, 4.326, 9.372], [7.359, 7.677, 1.329], [6.787, 1.84, 5.066], [4.546, 3.742, 4.909], [3.538, 5.158, 2.781], [3.482, 9.42, 10.566], [6.751, 4.932, 6.267], [3.332, 10.162, 2.499]], "Si": [[5.249, 10.34, 6.974], [6.286, 5.461, 7.763], [10.603, 9.76, 7.119], [4.487, 0.416, 2.592], [9.397, 5.945, 9.021], [1.294, 3.404, 6.417], [0.471, 1.107, 0.204], [8.755, 6.833, 1.031], [3.688, 1.89, 0.019]]}}, "run_times": ["melt and quench on the learned potential PET-MAD-S 1.6 (with VASP's single points, to correct its pressure), 6 runs (97 to 102 atoms): 11,774 to 17,745 s each on 4 vCPUs (AMD EPYC).", "r²SCAN+rVV10 relaxation in VASP, 6 runs (97 to 102 atoms): 409 to 2,652 s each on 16 vCPUs (AMD EPYC, Intel Xeon).", "r²SCAN response to a field in VASP, 4 runs (97 to 102 atoms): 1,169 to 3,343 s each on 16 vCPUs (AMD EPYC, Intel Xeon).", "r²SCAN+rVV10 force constants in VASP, 4 runs (97 to 102 atoms): 1,196 to 1,585 s each on 16 vCPUs (AMD EPYC, Intel Xeon).", "r²SCAN+rVV10 elastic constants in VASP, 6 runs (97 to 102 atoms): 1,831 to 3,037 s each on 16 vCPUs (AMD EPYC, Intel Xeon).", "HSE06 levels in VASP, 4 runs (97 to 102 atoms): 241 to 346 s each on 16 vCPUs (AMD EPYC, Intel Xeon).", "r²SCAN+U levels in VASP, 4 runs (97 to 102 atoms): 149 to 268 s each on 4 vCPUs (AMD EPYC, Intel Xeon).", "r²SCAN+U optical spectrum in VASP, 4 runs (97 to 102 atoms): 508 to 804 s each on 16 vCPUs (AMD EPYC, Intel Xeon)."]}